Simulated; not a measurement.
{"formula": "NdY3S6", "space_group": "P2_1/m", "property": "phonon spectrum", "method": {"name": "harmonic phonons by finite displacements in r²SCAN", "program": "Our DFT code for the forces and phonopy 4.13 for the interpolation, with our own scripts for the force constants and sums", "known_error": "In our tests of r²SCAN on insulators without moments, the highest optical frequency at Γ, without any longitudinal shift, was typically 1.3% from the measured one (91 crystals) and the entropy at 298 K 1.2% (62), with nine in ten within about 6 and 4%, but one soft polar mode was 30% too low."}, "notes": ["The force constants are from frozen waves at 8 distinct wavevectors, on a superlattice that is at least 7 Å across.", "The LO–TO splitting is from Born charges and ε∞ found by perturbation theory in our DFT code with r²SCAN.", "The optical frequencies at Γ are without the shift of the longitudinal modes.", "On a superlattice under 10 Å across the displacements may be off by 5% or more, since it has few of the long waves on which they rest.", "The sums over the modes are given whether or not the crystal survives to each temperature, and leave out anharmonicity and thermal expansion.", "The sums also lack the part of the 4f electrons that are held in the core.", "An instability between the calculated wavevectors could be missed, as could a weak one to a uniform strain.", "The Debye temperature is that of a Debye spectrum with the same mean frequency, and can lie far from the usual one, which rests on the sound waves.", "The dispersion's lines are in the reciprocal axes of the conventional cell, and run from Γ up to the wave that doubles the primitive cell. A point with * is interpolated, which is least sure for the lowest branches, and can make a real mode imaginary. At ζ = 0 the longitudinal modes have their shift for that direction. On a superlattice under 10 Å across, a low mode with * can be off by half or more, as one was in our test of HfVGe.", "Wavevectors q are in the reciprocal axes of the conventional cell.", "Our tests of these vibrations against measurement had no crystal with a partly filled 4f shell in the core.", "The remaining notes are on the crystal's structure and ground state.", "Nd is calculated as trivalent, with its 4f electrons held in the core, so their moment and levels are left out. Its PAW file is pslibrary's, regenerated with an added f projector that was set by agreement with VASP.", "The gap in r²SCAN is typically 20 to 30% too narrow, by our tests."], "structure": {"cell": {"a": 11.082, "b": 3.991, "c": 11.357, "beta": 108.71}, "sites": [["Nd", "2e", 0.0484, 0.25, 0.194], ["Y", "2e", 0.1615, 0.25, 0.5862], ["Y", "2e", 0.4394, 0.25, 0.3323], ["Y", "2e", 0.6809, 0.25, 0.0024], ["S", "2e", 0.1164, 0.25, 0.9628], ["S", "2e", 0.3957, 0.25, 0.5596], ["S", "2e", 0.4773, 0.25, 0.1116], ["S", "2e", 0.7371, 0.25, 0.7731], ["S", "2e", 0.8048, 0.25, 0.2513], ["S", "2e", 0.9181, 0.25, 0.5947]], "relaxed_in": "r²SCAN", "starting_structure": "a calculated one from the Materials Project"}, "values": {"has_imaginary_modes": false, "highest_frequency_cm-1": 364, "optical_frequencies_at_gamma_cm-1": [51, 74, 74, 75, 76, 79, 80, 84, 88, 89, 96, 98, 115, 116, 135, 138, 149, 149, 155, 163, 167, 183, 189, 189, 191, 192, 201, 204, 206, 211, 211, 215, 218, 219, 223, 224, 227, 230, 233, 236, 238, 247, 248, 248, 251, 253, 257, 270, 277, 293, 297, 304, 306, 310, 334, 337, 349], "highest_longitudinal_frequency_at_gamma_cm-1": 364, "frequencies_at_zone_boundary_cm-1": {"q = (1/2, 0, 0)": [31, 38, 43, 50, 65, 69, 71, 72, 80, 84, 86, 88, 90, 94, 100, 100, 114, 121, 140, 144, 156, 158, 171, 177, 183, 187, 188, 192, 195, 201, 204, 205, 209, 216, 216, 219, 223, 223, 225, 230, 231, 236, 237, 241, 248, 249, 251, 254, 261, 269, 270, 292, 296, 298, 300, 307, 330, 339, 342, 351], "q = (0, 0, 1/2)": [39, 41, 42, 48, 58, 70, 72, 77, 82, 88, 90, 90, 90, 91, 99, 102, 106, 113, 143, 143, 155, 167, 169, 169, 185, 190, 190, 193, 200, 203, 206, 206, 211, 215, 215, 216, 220, 223, 223, 228, 230, 232, 235, 244, 248, 248, 250, 251, 268, 269, 276, 287, 295, 298, 301, 307, 324, 333, 356, 356], "q = (1/2, 0, 1/2)": [42, 45, 55, 56, 56, 69, 71, 71, 76, 79, 87, 88, 92, 92, 95, 99, 122, 129, 132, 134, 151, 162, 167, 179, 188, 189, 189, 190, 191, 203, 206, 207, 212, 213, 218, 219, 219, 221, 223, 223, 231, 232, 233, 248, 248, 249, 251, 259, 262, 270, 275, 285, 292, 295, 306, 317, 328, 328, 352, 352], "q = (1/2, 1/2, 1/2)": [80, 80, 84, 84, 92, 92, 99, 99, 102, 102, 108, 108, 115, 115, 129, 129, 131, 131, 157, 157, 176, 176, 181, 181, 191, 191, 194, 194, 207, 207, 210, 210, 216, 216, 218, 218, 225, 225, 237, 237, 238, 238, 244, 244, 252, 252, 263, 263, 267, 267, 274, 274, 287, 287, 303, 303, 304, 304, 318, 318], "q = (0, 1/2, 1/2)": [82, 82, 84, 84, 90, 90, 100, 100, 101, 101, 108, 108, 113, 113, 125, 125, 138, 138, 156, 156, 174, 174, 186, 186, 190, 190, 193, 193, 206, 206, 211, 211, 213, 213, 217, 217, 227, 227, 235, 235, 241, 241, 244, 244, 252, 252, 258, 258, 267, 267, 278, 278, 286, 286, 304, 304, 304, 304, 316, 316], "q = (0, 1/2, 0)": [82, 82, 87, 87, 92, 92, 96, 96, 102, 102, 110, 110, 114, 114, 119, 119, 140, 140, 161, 161, 173, 173, 179, 179, 186, 186, 198, 198, 206, 206, 209, 209, 217, 217, 218, 218, 228, 228, 236, 236, 238, 238, 245, 245, 253, 253, 257, 257, 268, 268, 280, 280, 287, 287, 301, 301, 305, 305, 316, 316], "q = (1/2, 1/2, 0)": [82, 82, 85, 85, 93, 93, 96, 96, 105, 105, 108, 108, 116, 116, 120, 120, 137, 137, 155, 155, 174, 174, 181, 181, 192, 192, 197, 197, 205, 205, 211, 211, 212, 212, 220, 220, 226, 226, 234, 234, 238, 238, 244, 244, 252, 252, 264, 264, 272, 272, 274, 274, 286, 286, 302, 302, 304, 304, 317, 317]}, "dispersion_cm-1": {"(ζ, 0, 0)": {"ζ = 0": [0, 0, 0, 51, 74, 74, 75, 77, 79, 80, 85, 88, 89, 96, 98, 115, 116, 135, 138, 149, 150, 155, 164, 167, 188, 189, 191, 192, 193, 201, 204, 206, 211, 211, 217, 219, 223, 224, 227, 230, 233, 233, 236, 247, 248, 248, 251, 252, 253, 270, 277, 289, 297, 297, 304, 306, 327, 337, 347, 349], "ζ = 1/4*": [19, 22, 42, 48, 64, 68, 71, 73, 78, 84, 88, 90, 94, 95, 98, 105, 118, 129, 139, 142, 155, 159, 165, 172, 185, 189, 191, 192, 194, 201, 204, 205, 209, 214, 217, 219, 223, 223, 228, 230, 230, 236, 236, 242, 248, 249, 251, 254, 258, 268, 274, 291, 296, 298, 302, 307, 328, 338, 344, 351], "ζ = 1/2": [31, 38, 43, 50, 65, 69, 71, 72, 80, 84, 86, 88, 90, 94, 100, 100, 114, 121, 140, 144, 156, 158, 171, 177, 183, 187, 188, 192, 195, 201, 204, 205, 209, 216, 216, 219, 223, 223, 225, 230, 231, 236, 237, 241, 248, 249, 251, 254, 261, 269, 270, 292, 296, 298, 300, 307, 330, 339, 342, 351]}, "(0, ζ, 0)": {"ζ = 0": [0, 0, 0, 51, 74, 74, 75, 76, 79, 80, 84, 88, 89, 96, 98, 115, 116, 135, 138, 149, 149, 155, 163, 167, 183, 189, 189, 191, 201, 204, 206, 206, 211, 215, 217, 219, 223, 224, 227, 228, 233, 236, 238, 243, 247, 248, 251, 253, 257, 270, 277, 293, 297, 304, 306, 310, 328, 334, 337, 349], "ζ = 1/4*": [54, 56, 77, 79, 86, 88, 91, 99, 102, 105, 107, 109, 110, 115, 121, 124, 134, 140, 141, 147, 152, 161, 166, 170, 179, 181, 188, 195, 195, 205, 209, 213, 215, 216, 221, 223, 225, 228, 230, 232, 237, 237, 245, 247, 248, 252, 254, 260, 269, 270, 273, 283, 285, 292, 299, 300, 317, 322, 323, 330], "ζ = 1/2": [82, 82, 87, 87, 92, 92, 96, 96, 102, 102, 110, 110, 114, 114, 119, 119, 140, 140, 161, 161, 173, 173, 179, 179, 186, 186, 198, 198, 206, 206, 209, 209, 217, 217, 218, 218, 228, 228, 236, 236, 238, 238, 245, 245, 253, 253, 257, 257, 268, 268, 280, 280, 287, 287, 301, 301, 305, 305, 316, 316]}, "(0, 0, ζ)": {"ζ = 0": [0, 0, 0, 51, 74, 74, 75, 77, 79, 80, 85, 88, 89, 96, 98, 115, 116, 135, 139, 149, 151, 155, 163, 167, 183, 189, 191, 192, 196, 201, 206, 209, 211, 211, 217, 219, 222, 223, 224, 227, 230, 233, 238, 247, 248, 248, 251, 253, 257, 270, 277, 290, 297, 299, 304, 306, 314, 337, 349, 364], "ζ = 1/4*": [22, 23, 43, 49, 63, 65, 72, 74, 81, 85, 88, 89, 92, 94, 97, 111, 114, 125, 140, 142, 152, 160, 168, 169, 187, 189, 190, 191, 197, 203, 205, 209, 210, 213, 217, 220, 220, 223, 224, 227, 230, 233, 236, 246, 248, 248, 250, 251, 262, 271, 277, 289, 296, 300, 301, 306, 319, 336, 351, 362], "ζ = 1/2": [39, 41, 42, 48, 58, 70, 72, 77, 82, 88, 90, 90, 90, 91, 99, 102, 106, 113, 143, 143, 155, 167, 169, 169, 185, 190, 190, 193, 200, 203, 206, 206, 211, 215, 215, 216, 220, 223, 223, 228, 230, 232, 235, 244, 248, 248, 250, 251, 268, 269, 276, 287, 295, 298, 301, 307, 324, 333, 356, 356]}}, "density_of_states": {"bin_width_cm-1": 20, "percent_of_modes": [0, 1, 2, 5, 10, 8, 6, 4, 6, 8, 11, 12, 9, 6, 5, 6, 3, 1, 0]}, "mean_frequency_cm-1": 193, "mean_frequency_by_element_cm-1": {"Nd": 107, "Y": 147, "S": 231}, "debye_temperature_of_the_mean_frequency_K": 370, "widest_gap_cm-1": 0, "zero_point_energy_meV_per_atom": 35.9, "vibrational_free_energy_meV_per_atom": {"50 K": 36, "100 K": 33, "200 K": 16, "298 K": -10, "600 K": -134, "1000 K": -356}, "vibrational_entropy_J_per_K_mol_atoms": {"50 K": 2.5, "100 K": 9.1, "200 K": 21.4, "298 K": 30.2, "600 K": 46.9, "1000 K": 59.5}, "isochoric_heat_capacity_J_per_K_mol_atoms": {"50 K": 5.5, "100 K": 13.9, "200 K": 21.0, "298 K": 23.0, "600 K": 24.4, "1000 K": 24.8}, "isochoric_specific_heat_at_298_K_J_per_g_K": 0.381, "mean_on_site_force_constant_N_per_m": {"Nd": 114, "Y": 136, "S": 107}, "rms_displacement_along_one_axis_at_298_K_Å": {"Nd": 0.082, "Y": 0.086, "S": 0.088}, "rms_displacement_along_one_axis_at_0_K_Å": {"Nd": 0.035, "Y": 0.04, "S": 0.051}, "rms_displacement_by_axis_at_298_K_Å": {"Nd": {"a": 0.083, "b": 0.078, "c": 0.086}, "Y": {"a": 0.09, "b": 0.083, "c": 0.085}, "S": {"a": 0.087, "b": 0.088, "c": 0.086}}}, "ground_state": {"method": "r²SCAN", "program": "our DFT code", "energy_above_hull_meV_per_atom": 0, "magnetic_order_without_4f_moments": "none"}, "notes_on_the_results": {"notes": ["The zone's boundary is listed only where a wave doubles the cell. The softest mode there has 38% of its kinetic energy on Y, 33% on Nd and 29% on S, and moves the atoms mostly along b.", "The spectrum has no gap wider than 6 cm⁻¹."]}, "run_times": {"this_property": ["Our DFT code, r²SCAN single point, 161 runs: from 12 s (20 atoms, 64 k-points) to 3.0 min (40 atoms, 32 k-points) on 16 vCPUs, summing to 2.6 h.", "Our DFT code, r²SCAN DFPT permittivity and Born charges with their ground state (20 atoms, 48 k-points, 336-point k-mesh for the field's response in a reduced basis): 12 min on 16 vCPUs (Intel Xeon).", "phonopy, phonon spectrum and thermal properties from given force constants (20 atoms): 10 s on 4 vCPUs (Intel Xeon).", "phonopy, phonon density of states from given force constants (20 atoms): 5 s on 4 vCPUs (Intel Xeon).", "phonopy, phonon dispersion from given force constants (20 atoms): 2 s on 4 vCPUs (Intel Xeon).", "Together these used 44 vCPU-hours."]}}